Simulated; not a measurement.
{"step": "Ru(acac)2(CO)2* → Ru(acac)(CO)2* + acac*", "abbreviations": {"acac": "acetylacetonate, C5H7O2"}, "face": "Ru(10-15)", "about": "Part of a network of reactions for the thermal atomic layer deposition of Ru on itself. The slab was cut from the crystal at rev-vdW-DF2's lattice (a = 2.711, c = 4.276 Å), and is 7.2 Å thick, with its lowest 50% of atoms held. It has narrow (0001) terraces, between steps of both close-packed sorts. In rev-vdW-DF2's tests of this slab with Cl, CO and an adatom, a finer k-mesh than the energies' moved an energy of adsorption by up to 0.01 eV (0.6%), a wider cell (where the site was the same) by 0.01 eV (0.6%), and more held layers by 0.13 eV (7.0%), where the percentages are of those energies' mean size.", "method": "Plane-wave PAW DFT in our DFT code. rev-vdW-DF2 made the structures and vibrations, from starts that learned potentials proposed, and r²SCAN+rVV10, optB88-vdW and RPBE are single points on those structures. optB88-vdW is close kin to rev-vdW-DF2, so their agreement shows little, and RPBE has no dispersion, so it binds large fragments too weakly. A star marks what is adsorbed. Each fragment is alone in its cell on a clean face, where a film that grows is crowded and rough. Energies are electronic, with no zero-point energy unless they say so. The slab is Ru100, with its lowest 50 atoms held, in a cell of 1.69 nm² by 27.5 Å, with a dipole correction. Its k-mesh is 2×2 shifted for structures and 2×2 shifted for energies, which are extrapolated from a Gaussian smearing of 0.2 eV. Each energy had a search for lower electronic states. rev-vdW-DF2's also tested for a magnet, and the other methods have spin only where it found one. Wavenumbers are with the slab held still, so by the reduced mass the stretch of a bond to one of its atoms is too low, by up to about half where that atom is much the lighter. Reactants and products are each at their lowest found, and apart, from runs that aren't among those timed here. For a metal complex that any cycle doses, a whole silane, H2, O2, O3 and N2O, that is only among the forms in which it lands from the gas. Free molecules and solids were relaxed in rev-vdW-DF2 too, in cells and meshes of their own, and each method has one cutoff for them and the slab. Atoms count as bonded within 1.22 times the sum of their covalent radii plus 0.1 Å, and hollows of different stacking aren't told apart.", "search": "The learned potential PET-MAD began 32 scans, and refined the lowest, which it also tried at 24 other places. Another learned potential climbed from 32 copies of the lowest tops. A second search began from a low pose of Ru(acac)2(CO)2* that DFT had relaxed. DFT tried 2 of the lowest paths, and a lower one may exist. Moves between sites and conformers are taken to be faster than the step. One calculator jumped between all these structures, which is the likely cause of any warning on its trajectory's energy.", "known_errors": ["Against 15 barriers of small molecules on Ru, Rh, Ir and NiAl, derived from measurements (three are those of functionals that match molecular beams, one of them RPBE), the mean absolute error was 0.41 eV (46% of the mean size) in rev-vdW-DF2, 0.50 (55%) in r²SCAN+rVV10, 0.35 (39%) in optB88-vdW and 0.16 (18%) in RPBE. On average rev-vdW-DF2 put the 7 from the gas 0.56 eV (77%) too low, the 5 splittings on the surface 0.29 eV (31%) too low and the 3 recombinations 0.28 eV (22%) too high. In rev-vdW-DF2, 29 differences between them of over 0.2 eV (0.87 on average) were 58% off, and 86% had the right sign. So rev-vdW-DF2 missed our pass mark (0.2 eV and 25%, with differences under 50% off and 85% right in sign). RPBE met it. Trends between faces are barely tested. No measured case had a halogen, a precursor or a large ligand, or was on Mo or a silicide.", "In all 26 whole reactions that were checked against tabulated enthalpies (of metal halides, carbonyls and RuO₄), all four methods put the way from the gaseous precursor to the film too far uphill, by a mean 1.6 to 1.9 eV a molecule (47% to 57% of the mean size). Their spread doesn't show this error, and how it's shared among the steps is unknown.", "A random 162 steps were searched again on PET-MAD alone, about three times as hard and from another seed. In rev-vdW-DF2 its top was over 0.1 eV lower (about 14% of a typical barrier) in 24, and that much higher in 11. Only 10 of the lower ones were converged saddles that lead to the products, and those were at most 0.5 eV lower.", "As a test of the program alone, VASP made r²SCAN+rVV10 single points on the same structures for 1099 steps of smaller fragments without spin. Its barriers differed from our DFT code's by a mean 0.004 eV (0.6% of their mean size), and by at most 0.03."], "outcome": "The top is a saddle that was converged on DFT's forces, with a negative curvature along its mode. DFT relaxations from its two sides gave the structures before and after it. Those could stop at 0.05 eV/Å, so either may be a shelf and no true minimum. It's the highest point of a path of several stages, not all of which DFT followed. The reactants are still whole on both sides of this saddle, so it only changes how they're bound. A further search went on from there towards the products, and its top lies 0.80 eV lower in rev-vdW-DF2.", "top_above_the_reactants_eV": {"rev-vdW-DF2": 0.28, "r²SCAN+rVV10": 0.12, "optB88-vdW": 0.22, "RPBE": 0.6, "range": "0.48 eV, 157% of their mean size (0.16 eV without RPBE)"}, "top_above_the_free_molecule_eV": {"rev-vdW-DF2": -3.34, "r²SCAN+rVV10": -4.15, "optB88-vdW": -3.31, "RPBE": 0.25, "range": "4.40 eV, 159% of their mean size (0.84 eV without RPBE)", "signs": "differ, but only by RPBE's"}, "reaction_energy_eV": {"rev-vdW-DF2": -2.58, "r²SCAN+rVV10": -2.75, "optB88-vdW": -2.52, "RPBE": -2.48, "range": "0.27 eV, 10% of their mean size (0.23 eV without RPBE)", "signs": "agree"}, "rates": {"about": "By transition-state theory, at kT/h over the highest in free energy of the top and the two sides, with no tunnelling, diffusion or count of equivalent paths. Where two fragments meet, a constant is per site, and is to be multiplied by both coverages. The adsorbate's atoms vibrate harmonically on a rigid slab, with imaginary modes and those under 50 cm⁻¹ raised to that, which understates the entropy of what is loosely bound.", "°C": [200, 300, 400], "forward": {"rev-vdW-DF2_zero_point_change_to_the_top_eV": -0.05, "rev-vdW-DF2_prefactor_over_the_top_at_300_°C_per_s": "4.3e+12", "log10_rate_constant_per_s": {"rev-vdW-DF2": [10.1, 10.6, 10.9], "r²SCAN+rVV10": [11.8, 12.0, 12.1], "optB88-vdW": [10.8, 11.1, 11.4], "RPBE": [6.7, 7.8, 8.5], "range": [5.1, 4.2, 3.6], "range_without_RPBE": [1.7, 1.4, 1.2]}}, "backward": {"rev-vdW-DF2_zero_point_change_to_the_top_eV": 0.05, "rev-vdW-DF2_prefactor_over_the_top_at_300_°C_per_s": "1.3e+11", "log10_rate_constant_per_s": {"rev-vdW-DF2": [-19.8, -14.5, -10.7], "r²SCAN+rVV10": [-19.9, -14.6, -10.8], "optB88-vdW": [-18.5, -13.4, -9.8], "RPBE": [-22.1, -16.4, -12.3], "range": [3.6, 3.0, 2.5], "range_without_RPBE": [1.4, 1.2, 1.0]}}, "from_the_gas": {"about": "Of an ideal gas that is trapped at every collision, and then either leaves or takes this step, on 15 sites a nm².", "collisions_per_site_and_s_at_10_Pa": [4300.0, 3900.0, 3600.0], "log10_chance_per_collision": {"rev-vdW-DF2": [0.0, 0.0, 0.0], "r²SCAN+rVV10": [0.0, 0.0, 0.0], "optB88-vdW": [0.0, 0.0, 0.0], "RPBE": [-10.8, -10.5, -10.2], "range": [10.8, 10.5, 10.2], "range_without_RPBE": [0.0, 0.0, 0.0]}}}, "in_rev-vdW-DF2": {"apart": {"Ru(acac)2(CO)2*": "Ru to 2 Ru; C to 1 Ru (×3); O to 1 Ru (×3); C to 3 Ru", "Ru(acac)(CO)2*": "Ru to 5 Ru; C to 1 Ru (×3); O to 1 Ru (×2)", "acac*": "O to 1 Ru (×2); C to 1 Ru (×2)"}, "along_the_path": {"before": {"eV_against_the_top_on_the_structures_mesh": -0.02, "parting_Ru1–O7_Å": 2.22, "bonded": "Ru to 1 Ru; C to 1 Ru (×5); O to 1 Ru (×4); C to 2 Ru"}, "top": {"eV_against_the_top_on_the_structures_mesh": 0.0, "parting_Ru1–O7_Å": 2.29, "bonded": "Ru to 1 Ru; C to 1 Ru (×4); O to 1 Ru (×4); C to 2 Ru"}, "after": {"eV_against_the_top_on_the_structures_mesh": -0.16, "parting_Ru1–O7_Å": 2.22, "bonded": "Ru to 1 Ru; C to 2 Ru (×2); O to 1 Ru (×3); C to 1 Ru (×4); O to 2 Ru"}}, "at_the_top": {"bonds_to_the_slab_Å": {"Ru1–Ru(s)": [3.02], "C6–Ru(s)": [2.39], "O7–Ru(s)": [2.06], "C8–Ru(s)": [2.19], "O15–Ru(s)": [2.12], "C22–Ru(s)": [2.21], "C24–Ru(s)": [2.12], "O29–Ru(s)": [2.1], "C30–Ru(s)": [2.04, 2.53], "O31–Ru(s)": [2.12]}, "own_bonds_Å": {"C2–C6": 1.51, "Ru1–O7": 2.29, "C6–O7": 1.35, "C6–C8": 1.44, "C8–C10": 1.43, "C10–C11": 1.51, "C10–O15": 1.31, "C16–C20": 1.51, "Ru1–O21": 2.33, "C20–O21": 1.26, "C20–C22": 1.45, "C22–C24": 1.48, "C24–C25": 1.51, "Ru1–O29": 2.08, "C24–O29": 1.37, "Ru1–C30": 1.91, "C30–O31": 1.26, "Ru1–C32": 1.82, "C32–O33": 1.16}, "bader_charge_e": -1.41, "bader_charges_e": {"Ru1": 1.06, "C2": 0.03, "C6": 0.5, "O7": -1.04, "C8": -0.14, "C10": 0.67, "C11": 0.01, "O15": -1.09, "C16": 0.0, "C20": 0.83, "O21": -1.12, "C22": -0.17, "C24": 0.44, "C25": 0.03, "O29": -1.01, "C30": 0.5, "O31": -1.09, "C32": 0.96, "O33": -1.11}, "work_function_eV": {"clean": 4.87, "with_it": 4.52}, "d_band_centre_of_the_bonded_atoms_when_clean_eV": -1.4, "largest_move_of_a_slab_atom_Å": 0.12, "wavenumbers_cm-1": "31i 48 56 62 65 78 87 92 101 111 118 135 144 148 164 170 179 183 215 220 231 237 244 277 291 304 335 339 360 375 397 403 421 438 445 462 484 493 504 510 528 540 568 591 613 654 663 792 797 843 854 868 897 958 961 978 980 990 997 1002 1004 1116 1119 1172 1210 1223 1265 1319 1332 1334 1336 1343 1353 1361 1402 1405 1411 1415 1417 1417 1422 1430 1435 1507 1954 2904 2915 2920 2938 2981 2983 2998 3005 3009 3020 3020 3032 3038 3056", "structure_Å": "Ru1 0.00 0.00 1.95; C2 -3.16 -3.32 2.58; H3 -3.08 -3.18 3.68; H4 -3.99 -2.70 2.22; H5 -3.38 -4.37 2.36; C6 -1.86 -2.89 1.94; O7 -1.68 -1.56 1.83; C8 -0.74 -3.80 2.01; H9 -0.88 -4.71 2.60; C10 0.61 -3.43 1.71; C11 1.73 -4.19 2.38; H12 1.94 -3.69 3.33; H13 2.64 -4.18 1.77; H14 1.44 -5.24 2.58; O15 0.95 -2.33 1.09; C16 4.14 -1.49 3.39; H17 5.14 -1.22 3.03; H18 3.94 -2.55 3.16; H19 4.11 -1.39 4.49; C20 3.05 -0.61 2.80; O21 1.85 -0.95 2.99; C22 3.46 0.60 2.13; H23 4.50 0.87 2.33; C24 2.58 1.80 2.11; C25 2.93 2.94 3.04; H26 2.79 2.62 4.09; H27 3.98 3.24 2.90; H28 2.29 3.81 2.84; O29 1.24 1.67 1.85; C30 -1.50 0.86 1.15; O31 -2.63 1.21 1.61; C32 -0.58 0.47 3.61; O33 -1.00 0.81 4.64; Ru(s) -1.09 0.53 -0.81; Ru(s) -2.32 -1.78 -0.12; Ru(s) -1.04 -4.19 -0.13; Ru(s) 0.23 -1.97 -0.87; Ru(s) 3.52 -0.16 0.05; Ru(s) 2.20 2.25 0.07; Ru(s) -3.67 0.67 -0.15"}}, "notes": ["Whatever has over nine atoms other than H is in a wider cell than the rest. Each energy is taken against its own cell's clean slab."], "run_times": ["a search for a fragment's poses with the learned potential PET-MAD (133 atoms): 3,093 s on 16 vCPUs (AMD EPYC).", "a search for a step's saddles with the learned potential PET-MAD, 3 runs (133 atoms): 3,053 to 6,340 s each on 16 vCPUs (Intel Xeon).", "rev-vdW-DF2 search for a saddle and its ends in our DFT code, with the learned potential PET-MAD choosing the steps, 3 runs (133 atoms): 1,968 to 14,556 s each on 16 vCPUs (AMD EPYC, Intel Xeon).", "rev-vdW-DF2 relaxation of a slab in our DFT code (100 atoms): 60 s on 16 vCPUs (AMD EPYC).", "rev-vdW-DF2 single point on a slab in our DFT code, with a search for lower electronic states, 3 runs (100 to 133 atoms): 54 to 4,581 s each on 16 vCPUs (AMD EPYC, Intel Xeon).", "r²SCAN+rVV10 single point on a slab in our DFT code, with a search for lower electronic states, 2 runs (100 to 133 atoms): 431 to 843 s each on 16 vCPUs (AMD EPYC, Intel Xeon).", "optB88-vdW single point on a slab in our DFT code, with a search for lower electronic states, 2 runs (100 to 133 atoms): 97 to 103 s each on 16 vCPUs (AMD EPYC).", "RPBE single point on a slab in our DFT code, with a search for lower electronic states, 2 runs (100 to 133 atoms): 77 to 89 s each on 16 vCPUs (AMD EPYC, Intel Xeon).", "searches for saddles and their ends with a learned potential, and not DFT (133 atoms): 56 s on one shared H100.", "rev-vdW-DF2 force constants of an adsorbate by finite differences in our DFT code, 6 runs (133 atoms): 1,790 to 3,327 s each on 16 vCPUs (AMD EPYC, Intel Xeon)."]}